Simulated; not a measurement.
{"formula": "C3H4KN7O", "space_group": "P2_1", "property": "Seebeck coefficient against doping and temperature", "of": {"carriers": "electrons"}, "method": {"name": "Boltzmann equation at a constant relaxation time, on r²SCAN's bands with spin–orbit coupling and without rVV10", "program": "The DFT code and BoltzTraP2 26.3.1", "known_error": "In our only tests with gaps over 1 eV in r²SCAN, on three oxides and TiCoSb, whose gaps reach 2.2 eV, it fell short of all 14 measured coefficients, typically by a third. Our checks add no k-points between the lines that a note describes, so a value can occasionally be off by several times what they show, above all where many bands cross near an edge, as in a supercell."}, "notes": ["Each mass is that of one parabolic band with as many electrons and the same conductivity or Seebeck coefficient.", "The values without an axis are for grains of all orientations side by side. In so low a symmetry the axes are the conductivity's principal ones, which are found anew at each doping and temperature.", "While one sign of carrier conducts, the coefficient depends on how the relaxation time changes with energy, and not on its length. The second set of values has scattering in proportion to the density of states, which in doped crystals missed measurements by more, nearly always falling short, and sometimes had the wrong sign.", "The highest power factor is sought among the dopings of 10¹⁷ to 10²¹ per cm³ that give the coefficient the carriers' own sign, and leave the Fermi level within 0.5 eV of the gap.", "Doping only moves the Fermi level in the static crystal's bands, which is crude at 10²¹ per cm³. Phonon drag and polarons are left out, and whether the crystal can be so doped or so heated isn't calculated.", "The remaining notes are on the crystal's structure and ground state.", "The gap in r²SCAN+rVV10 is typically 20 to 30% too narrow, by our tests."], "caution": "Some of these results are doubtful; see the notes after them.", "structure": {"cell": {"a": 3.61, "b": 12.369, "c": 7.589, "beta": 94.21}, "sites": [["K", "2a", 0.0134, 0, 0.165], ["C", "2a", 0.2068, 0.7942, 0.8429], ["C", "2a", 0.3597, 0.142, 0.8106], ["C", "2a", 0.3934, 0.7506, 0.0027], ["O", "2a", 0.4762, 0.5459, 0.5735], ["N", "2a", 0.038, 0.3092, 0.4167], ["N", "2a", 0.0788, 0.4017, 0.3354], ["N", "2a", 0.0725, 0.895, 0.8292], ["N", "2a", 0.1398, 0.739, 0.6923], ["N", "2a", 0.3669, 0.2399, 0.738], ["N", "2a", 0.4906, 0.6449, 0.024], ["N", "2a", 0.4778, 0.8116, 0.1445], ["H", "2a", 0.2544, 0.2661, 0.6133], ["H", "2a", 0.2491, 0.0714, 0.7418], ["H", "2a", 0.3308, 0.5062, 0.4805], ["H", "2a", 0.3495, 0.6145, 0.5917]], "relaxed_in": "r²SCAN+rVV10", "starting_structure": "a measured one from the Crystallography Open Database"}, "values": {"net_doping_per_cm3": [1e+18, 1e+19, 1e+20, 1e+21], "seebeck_coefficient_microvolt_per_K": {"300 K": [-691, -493, -298, -124], "600 K": [-769, -570, -372, -177], "900 K": [-792, -594, -395, -194]}, "seebeck_coefficient_with_scattering_by_density_of_states_microvolt_per_K": {"300 K": [-628, -429, -234, -62], "600 K": [-719, -521, -323, -133], "900 K": [-761, -562, -364, -167]}, "seebeck_coefficient_by_axis_microvolt_per_K": {"best conducting": {"300 K": [-694, -496, -301, -128], "600 K": [-782, -584, -387, -199], "900 K": [-812, -614, -415, -216]}, "second": {"300 K": [null, null, null, null], "600 K": [-781, -583, -384, -180], "900 K": [-789, -591, -392, -187]}, "third": {"300 K": [-712, -514, -319, -153], "600 K": [null, null, null, null], "900 K": [null, null, null, null]}}, "conductivity_over_relaxation_time_1e18_per_ohm_m_s": {"300 K": [0.0042, 0.042, 0.41, 3.2], "600 K": [0.0025, 0.025, 0.25, 2.2], "900 K": [0.0018, 0.018, 0.18, 1.6]}, "conductivity_over_relaxation_time_by_axis_1e18_per_ohm_m_s": {"best conducting": {"300 K": [0.0051, 0.051, 0.49, 4.0], "600 K": [0.0032, 0.032, 0.32, 2.9], "900 K": [0.0025, 0.025, 0.24, 2.3]}, "second": {"300 K": [null, null, null, null], "600 K": [0.0024, 0.024, 0.23, 2.1], "900 K": [0.0017, 0.017, 0.17, 1.5]}, "third": {"300 K": [0.0033, 0.033, 0.32, 2.8], "600 K": [null, null, null, null], "900 K": [null, null, null, null]}}, "fermi_level_above_the_conduction_band_bottom_eV": {"300 K": [-0.15, -0.09, -0.03, 0.05], "600 K": [-0.36, -0.24, -0.12, 0.01], "900 K": [-0.59, -0.41, -0.24, -0.05]}, "conductivity_mass_in_electron_masses": {"300 K": [6.7, 6.7, 6.9, 8.7], "600 K": [11, 11, 11, 13], "900 K": [16, 16, 16, 18]}, "seebeck_mass_in_electron_masses": {"300 K": [4.6, 4.6, 4.6, 4.7], "600 K": [4.2, 4.2, 4.2, 3.9], "900 K": [3.4, 3.4, 3.3, 3.1]}, "highest_power_factor_over_relaxation_time_1e10_W_per_m_K2_s": {"300 K": 5.4, "600 K": 6.9, "900 K": 6.0}, "doping_at_that_power_factor_per_cm3": {"300 K": 5e+20, "600 K": 9e+20, "900 K": 1e+21}, "seebeck_coefficient_at_that_power_factor_microvolt_per_K": {"300 K": -166, "600 K": -190, "900 K": -198}, "gap_of_these_bands_eV": 4.35}, "ground_state": {"method": "r²SCAN+rVV10", "program": "dft", "energy_above_hull_meV_per_atom": 187, "magnetic_order": "none"}, "notes_on_the_results": {"notes": ["The electrons are so heavy that they may hop rather than move in bands, which the calculation assumes.", "The bands have a gap of 4.35 eV, against a gap of 4.35 eV without spin–orbit coupling.", "The sums count the calculated bands' states within 1.2 eV of the band edges, with BoltzTraP2's limit on the Fermi function's argument (fd._FD_XMAX) set to 60. For the second set, our script finds the mean squared velocity at each energy in bins of 0.005 meV, on up to eight randomly shifted k-meshes.", "BoltzTraP2 interpolated the bands from 161 k-points that symmetry leaves distinct, and misses further points near the edges by about 1 meV. The crystal's lattice planes lie up to 12.4 Å apart, so each k-point near a band edge was put on a line of 12 across the zone, at right angles to those planes. As a check, the sums were repeated with lines of half as many, and with a Fourier series that is smoother from one line to the next, each time with other random shifts. That changes the given tables of Seebeck coefficients and conductivities by 5% or less, with a coefficient's size taken as at least 86 μV/K and at most 500. Any that it changes by over 5%, or doesn't give, is null, as is an axis's coefficient wherever its conductivity is. So is any mass or power factor that rests on one, or itself changes by over 10%, or whose best doping isn't settled."]}, "run_times": {"this_property": ["r²SCAN single point (32 atoms, 30 k-points): 23 s on 4 vCPUs (AMD EPYC).", "r²SCAN single point (32 atoms, 135 k-points): 18 s on 16 vCPUs (AMD EPYC).", "r²SCAN single point with band energies, 3 runs (32 atoms, 30 k-points): from 11 s (bands at 21 k-points) to 26 s (bands at 100 k-points) on 16 vCPUs (AMD EPYC), summing to 50 s.", "r²SCAN+SOC single point with band energies, 2 runs (32 atoms, 30 k-points): 52 s (bands at 36 k-points) and 72 s (bands at 46 k-points) on 16 vCPUs (Intel Xeon).", "r²SCAN+SOC single point with band energies (32 atoms, 30 k-points, bands at 121 k-points): 2.9 min on 16 vCPUs (Intel Xeon).", "BoltzTraP2, band interpolation and Boltzmann transport, 3 runs (32 atoms, 28 bands): from 18 s (92 irreducible k-points) to 22 s (161 irreducible k-points) on 4 vCPUs (AMD EPYC), summing to 60 s.", "Together these used 1.7 vCPU-hours."]}}